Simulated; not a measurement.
{"formula": "La2AuAl7", "space_group": "P-4m2", "property": "optical response and colour of a metal", "method": {"name": "r²SCAN", "program": "dft", "known_error": "In our tests on 21 metals, its reflectance near 633 nm missed the measured one by 4 percentage points in the median, but by 19 to 28 in copper, TiN and AuAl₂, and in an earlier test by 38 in VN."}, "notes": ["The spectrum is that of independent particles, without local fields or spin–orbit coupling. The free electrons' damping isn't calculated, but taken as 0.1 eV. The transitions between bands are smeared by 0.1 eV, and their lifetimes, which would smooth peaks and dips, are left out.", "A reflectance is a flat surface's at normal incidence, and the colour is that of its mirror reflection in daylight. They and ε are means over polarisations. The film is free-standing and has that mean ε, and the sunlight is AM1.5G. The sphere is far smaller than the wavelength, and a value for a range is a mean over photon energy. The dip is the lowest clear local minimum from 390 to 750 nm, and its place is only rough.", "r²SCAN misplaces the f levels of La, so the transitions from or to them are unreliable.", "The lowest plasmon is taken as the first energy at which ε₁ rises through zero with an ε₂ under 2, or under 5 if that zero is sharp. The strongest peak of energy loss can lie far higher. Over 8 eV ε₁ often grazes zero, so the plasmon can be many eV wide, and another zero could have counted. Its energy hasn't been tested against measurement."], "caution": "The crystal's structure or ground state is in some doubt; see the notes after the results.", "structure": {"cell": {"a": 4.36, "c": 11.018}, "sites": [["La", "2g", 0, 0.5, 0.2504], ["Au", "1a", 0, 0, 0], ["Al", "1b", 0.5, 0.5, 0], ["Al", "1c", 0.5, 0.5, 0.5], ["Al", "1d", 0, 0, 0.5], ["Al", "2g", 0, 0.5, 0.6377], ["Al", "2g", 0, 0.5, 0.8699]], "relaxed_in": "r²SCAN", "starting_structure": "a calculated one from the Alexandria database"}, "values": {"unscreened_plasma_energy_of_free_electrons_eV": 2.34, "least_unscreened_plasma_energy_over_polarisations_eV": 1.83, "polarisation_of_plasmon_and_onset": "across c", "lowest_plasmon_eV": 13.51, "interband_onset_eV": null, "reflectance_percent": {"450 nm": 57, "550 nm": 63, "633 nm": 63, "650 nm": 63}, "permittivity_at_633_nm": {"ε1": -4.6, "ε2": 31}, "dip_in_reflectance": {"wavelength_nm": 460, "reflectance_percent": 57}, "interband_ε2": {"0.5 eV": 79, "0.75 eV": 58, "1 eV": 44, "1.25 eV": 40, "1.5 eV": 36, "2 eV": 30, "3 eV": 18, "5 eV": 7.2}, "plasmonic_quality_−ε1/ε2_at_633_nm": 0.15, "colour_CIELAB": {"L*": 83, "a*": 0, "b*": 4, "C*": 4}, "sunlight_absorbed_by_an_opaque_piece_percent": 37, "daylight_through_a_10_nm_film_percent": 17, "width_of_hyperbolic_range_eV": 0.0, "absorption_of_a_small_sphere_in_water_um2_per_um3": {"400 to 700 nm": 12, "700 to 1350 nm": 3.7}, "mean_interband_ε2_from_800_to_2500_nm": 49}, "ground_state": {"method": "r²SCAN", "program": "dft", "energy_above_hull_meV_per_atom": 38, "magnetic_order": "none"}, "notes_on_the_results": {"notes": ["The free electrons' plasma energy is 2.34 eV (2.6 across c and 1.8 along c). The plasmon is given for light polarised across c, where the crystal conducts best. That polarisation's ε₁ first rises through zero at 1.01 eV, but with an ε₂ of 43 that is too damped to count as a plasmon. The lowest zero that is sharp, or has little loss, is the plasmon at 13.51 eV.", "For light polarised across c, the ε₂ of the transitions between bands is already over 1 at 0.3 eV, the lowest energy that is looked at, so no onset is given. A clear window, in which it stays under 1 just above the plasmon, is looked for only where the plasmon lies under 5 eV.", "At 633 nm, depending on the polarisation, it reflects 64% across c and 60% along c, a contrast of 4 points.", "The absorption of a small sphere of it in water has no strong, clear peak between 0.5 and 5 eV, but rises to 70 μm² per μm³ by 5 eV. The sphere's plasmon needs ε₁ near −3.5 and a small ε₂.", "From 0.3 eV, the lowest energy that is looked at, to 1.00 eV, ε₁ is negative for one polarisation and positive for another, and that is the widest of several such stretches. But to count as hyperbolic it has to be larger in size than ε₂ in both, and no such range is 0.05 eV wide. Within that stretch it comes nearest at 0.32 eV, where ε is −36 + 164i across c and 25 + 77i along c.", "The remaining notes are on the crystal's structure and ground state.", "The crystal lies 38 meV per atom above another structure of this formula, one built by analogy with a form of La₂AuGa₇, in space group P4mm."]}, "run_times": {"this_property": ["r²SCAN single point with independent-particle optics (10 atoms, 294 k-points, 147-point k-mesh for the optics, 117 bands, k·p interpolation between the k-points): 86 s on 4 vCPUs (Intel Xeon)."]}}